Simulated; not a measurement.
{"formula": "C3H6O2", "space_group": "Pnma", "property": "band gap", "method": {"name": "HSE06, without phonons or spin–orbit coupling, but for the values that name the coupling", "program": "dft", "known_error": "In our tests on crystals of molecules or rare-gas atoms, HSE06's gap was 2 to 4.6 eV narrower than our G₀W₀'s and 3.8 narrower than one measured band gap, though 0.3 above one edge of absorption."}, "notes": ["HSE06's band edges were sought on its k-mesh, at points where the ground state's bands lie at or near their edges, and where its own levels pointed to a narrower gap. So a place that symmetry doesn't fix is usually taken from those bands, and is only rough.", "Coordinates of k are in the reciprocal axes of the conventional cell."], "values": {"band_gap_eV": 5.65, "gap_type": "indirect, but nearly direct", "valence_top_at": "zone-boundary point k = (0, 0.5, 0.5)", "conduction_bottom_at": "near k = (0, 0.33, 0)", "least_direct_gap_eV": 5.67, "least_direct_gap_at": "zone-boundary point k = (0, 0.5, 0.5)", "band_gap_with_spin_orbit_eV": 5.65}, "structure": {"cell": {"a": 5.396, "b": 6.184, "c": 10.686}, "sites": [["C", "4c", 0.0681, 0.25, 0.502], ["C", "4c", 0.1646, 0.25, 0.6333], ["C", "4c", 0.2599, 0.25, 0.4009], ["H", "4c", 0.277, 0.25, 0.2196], ["H", "4c", 0.3665, 0.25, 0.6355], ["H", "8d", 0.0947, 0.107, 0.6818], ["H", "8d", 0.1206, 0.6081, 0.9159], ["O", "4c", 0.1468, 0.25, 0.283], ["O", "4c", 0.3469, 0.25, 0.0224]], "relaxed_in": "r²SCAN+rVV10", "starting_structure": "a measured one from the Crystallography Open Database"}, "ground_state": {"method": "r²SCAN+rVV10", "program": "dft", "energy_above_hull_meV_per_atom": 177, "band_gap_eV": 4.27, "magnetic_order": "none"}, "notes_on_the_results": {"notes": ["Spin–orbit coupling doesn't change the gap in r²SCAN on this structure, and so is taken not to change HSE06's.", "The remaining notes are on the crystal's structure and ground state.", "Its volume ends 7% smaller than in the measured structure from which it began. The calculation leaves out thermal and zero-point expansion.", "Another structure of this formula, a measured one (COD 5000204) in space group P2_1/c, made of separate C₃H₆O₂ molecules whose atoms are bonded differently, lies 87 meV per atom below the crystal."]}, "run_times": {"this_property": ["HSE06 single point with band energies (44 atoms, 18 k-points, bands at 6 k-points): 22 s on 16 vCPUs (Intel Xeon).", "r²SCAN single point (44 atoms, 36 k-points): 13 s on 4 vCPUs (Intel Xeon).", "r²SCAN single point (44 atoms, 108 k-points): 15 s on 16 vCPUs (Intel Xeon).", "r²SCAN single point with band energies, 3 runs (44 atoms, 36 k-points): from 10 s (bands at 28 k-points) to 14 s (bands at 56 k-points) on 16 vCPUs (Intel Xeon), summing to 36 s.", "r²SCAN+SOC single point with band energies (44 atoms, 36 k-points, with a search for the band edges over many further k-points): 23 s on 16 vCPUs (Intel Xeon).", "Together these used 26 vCPU-minutes.", "Of these, the runs added for a study of the band edges with spin–orbit coupling (methods run: r²SCAN, r²SCAN+SOC) used 21 vCPU-minutes.", "A calculation may also rest on runs that weren't added for it."]}}